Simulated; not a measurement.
{"formula": "Nd3WO6(BO3)", "space_group": "P6_3", "property": "dielectric response", "method": {"name": "r²SCAN perturbation theory, at 0 K", "program": "our DFT code", "known_error": "In our tests against measurements, in r²SCAN, electronic permittivities under 5, in transition metals' compounds, were typically 10% off (4 crystals), and static ones under 20 were 4% off (85, mostly measured at room temperature); in oxides with 4f in the core, three electronic ones were within 7% and four static ones under 30 were 1 to 22% off."}, "notes": ["The indices and the reflectance, at normal incidence, hold well below the gap and above the vibrations, and the polarisability is by Clausius and Mossotti's relation. A single permittivity is a mean over directions, and the single index and the reflectance follow from the mean electronic permittivity. The principal indices are listed lowest first, and the birefringence is their spread.", "Tensors have x along a and y in the plane of a and b, and a Born tensor is that of the atom at its site's listed position, with a row for each direction of the field. An element's sites are numbered in the structure's order.", "The listed frequencies are harmonic, at Γ and transverse, with each degenerate set given once. Stability away from Γ wasn't calculated.", "The static permittivity is for a cell that keeps its shape, so it leaves out any part from a piezoelectric strain.", "The values leave out spin–orbit coupling.", "The remaining notes are on the crystal's structure and ground state.", "Nd is calculated as trivalent, with its 4f electrons held in the core, so their moment and levels are left out. Its PAW file is pslibrary's, regenerated with an added f projector that was set by agreement with VASP.", "The gap in r²SCAN is usually too narrow, but the 4f levels that are left out, above all Pr's and Tb's, can really lie inside a wide gap, and make the real one narrower still.", "The ground state's values with spin–orbit coupling are our DFT code's without it, plus the changes that VASP finds in r²SCAN, since our DFT code can't add it with our PAW files that hold 4f electrons in the core."], "structure": {"cell": {"a": 8.709, "c": 5.532}, "sites": [["Nd", "6c", 0.0841, 0.3589, 0], ["W", "2b", "1/3", "2/3", 0.4588], ["B", "2a", 0, 0, 0.3425], ["O", "6c", 0.046, 0.1755, 0.3505], ["O", "6c", 0.1389, 0.621, 0.2329], ["O", "6c", 0.2003, 0.7288, 0.6615]], "relaxed_in": "r²SCAN", "starting_structure": "a calculated one from the Materials Project"}, "values": {"static_permittivity": 14.6, "electronic_permittivity": 4.15, "ionic_permittivity": 10.4, "refractive_index": 2.04, "principal_refractive_indices": [2.031, 2.031, 2.05], "birefringence": 0.019, "reflectance_below_the_gap": 0.117, "electronic_polarisability_Å3_per_formula_unit": 22.2, "static_permittivity_tensor": [[13.6, 0, 0], [0, 13.6, 0], [0, 0, 16.5]], "electronic_permittivity_tensor": [[4.13, 0, 0], [0, 4.13, 0], [0, 0, 4.2]], "born_charges_e": [{"site": "Nd", "mean": 4.09, "tensor": [[4.02, 0.4, -0.06], [0.42, 4.16, -0.03], [-0.18, 0.37, 4.1]]}, {"site": "W", "mean": 6.34, "tensor": [[5.81, 0.1, 0], [-0.1, 5.81, 0], [0, 0, 7.39]]}, {"site": "B", "mean": 2.18, "tensor": [[2.86, -0.07, 0], [0.07, 2.86, 0], [0, 0, 0.83]]}, {"site": "O1", "mean": -2.11, "tensor": [[-2.12, 0.21, -0.17], [0.05, -2.64, 0.29], [-0.21, 0.25, -1.58]]}, {"site": "O2", "mean": -2.38, "tensor": [[-2.63, -0.2, -0.56], [-0.15, -1.93, -0.38], [-0.67, -0.38, -2.57]]}, {"site": "O3", "mean": -2.44, "tensor": [[-3.1, 0.3, 0.93], [0.41, -1.54, -1.0], [0.87, -0.77, -2.69]]}], "infrared_active_frequencies_cm-1": [84, 99, 129, 130, 160, 167, 189, 211, 228, 249, 250, 289, 299, 304, 386, 397, 489, 540, 555, 561, 609, 683, 684, 825, 942, 1314], "permittivity_that_each_adds": [0.2, 0.1, 0.41, 0.81, 1.1, 0.84, 0.17, 1.3, 0.01, 0.54, 0.12, 1.12, 0.03, 0.28, 1.19, 1.18, 0.19, 0.08, 0.01, 0.14, 0.07, 0.33, 0.06, 0.03, 0.0, 0.13], "other_optical_frequencies_cm-1": [94, 102, 112, 113, 119, 140, 177, 194, 210, 247, 251, 261, 289, 300, 344, 349, 392, 431, 489, 547, 564, 592, 595, 671, 783, 819, 932, 1262], "highest_polar_longitudinal_frequency_cm-1": 1349}, "ground_state": {"method": "r²SCAN", "program": "our DFT code", "energy_above_hull_meV_per_atom": 0, "magnetic_order_without_4f_moments": "none"}, "notes_on_the_results": {"notes": ["Of the 10.4 that the ions add to the mean permittivity, 1.30 comes from the vibration at 211 cm⁻¹ (kinetic energy 73% O and 15% Nd), 1.19 from that at 386 cm⁻¹ (86% O) and 1.18 from that at 397 cm⁻¹ (89% O). The lowest vibration that adds 0.1 or more is at 84 cm⁻¹ (57% Nd and 39% O), and adds 0.20. The polar vibrations' mean frequency, weighted by what each adds and taken over inverse squares, is 199 cm⁻¹.", "The lowest optical vibration's kinetic energy is 57% Nd and 39% O, and the highest one's 74% B and 26% O."]}, "run_times": {"this_property": ["Our DFT code, r²SCAN DFPT Γ-point phonons, permittivity and Born charges with their ground state (28 atoms, 36 k-points, 4×4×4 k-mesh for the field's response in a reduced basis): 20 min on 16 vCPUs (Intel Xeon)."]}}